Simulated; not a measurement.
{"formula": "CaMnOSe", "space_group": "Cmc2_1", "property": "infrared spectrum", "method": {"name": "r²SCAN, from the harmonic vibrations at Γ and the Born charges, with those charges from Berry phases, and with the electronic permittivity in HSE06", "program": "dft", "known_error": "In our tests of r²SCAN on 200 measured infrared and Raman lines of 41 crystals, half of the frequencies were within 1.6% and nine in ten within 7%, soft ones worst, but no intensity was compared with a measurement; none of those tests was on a magnet."}, "notes": ["In our tests HSE06's electronic permittivity was 5% below the measured one in MnO, and 7 to 25% below PBEsol+U's in four oxides.", "By symmetry, the optical modes are 4A2, seen in Raman spectra alone; and 7A1 + 3B1 + 7B2, seen in both Raman and infrared spectra.", "Only a few kinds of bond are examined in naming a mode's motion, so it may also stretch others.", "The magnetic order has less symmetry than the atoms, and the modes are averaged over its domains, so any splitting that it causes is left out.", "The lines are at their harmonic, transverse frequencies. Stability away from Γ wasn't calculated. Intensities are areas, averaged over directions and for a mole of the formula as it's written. A relative one has the largest as 100, and is null where symmetry forbids the line. Brackets give the direction of the field that is absorbed. Only the main shares of the kinetic energy are given.", "The remaining notes are on the crystal's structure and ground state.", "r²SCAN can choose the wrong magnetic order, or give one to a crystal that really has none."], "caution": "The crystal's structure or ground state is in some doubt; see the notes after the results.", "structure": {"cell": {"a": 3.882, "b": 13.528, "c": 5.949}, "sites": [["Ca", "4a", 0, 0.1629, 0], ["Mn", "4a", 0, 0.4504, 0.1204], ["O", "4a", 0, 0.4262, 0.4495], ["Se", "4a", 0, 0.162, 0.4951]], "relaxed_in": "r²SCAN", "starting_structure": "a calculated one from the Open Quantum Materials Database"}, "values": {"infrared_active_lines": 17, "strongest_line_cm-1": 329, "its_intensity_km_per_mol": 372, "total_intensity_km_per_mol": 1811, "highest_polar_longitudinal_frequency_cm-1": 570, "lines": [{"frequency_cm-1": 58, "symmetry": "A1 (∥ c)", "relative_intensity": 0, "raman_active": true, "kinetic_energy": "Se 46%, Mn 35%, Ca 15%"}, {"frequency_cm-1": 87, "symmetry": "B2 (∥ b)", "relative_intensity": 1, "raman_active": true, "kinetic_energy": "Se 53%, Mn 25%, Ca 17%"}, {"frequency_cm-1": 88, "symmetry": "A2", "relative_intensity": null, "raman_active": true, "kinetic_energy": "Se 60%, Mn 40%"}, {"frequency_cm-1": 127, "symmetry": "A2", "relative_intensity": null, "raman_active": true, "kinetic_energy": "Ca 78%, O 20%"}, {"frequency_cm-1": 139, "symmetry": "B2 (∥ b)", "relative_intensity": 8, "raman_active": true, "kinetic_energy": "Se 33%, Mn 32%, Ca 27%"}, {"frequency_cm-1": 147, "symmetry": "B1 (∥ a)", "relative_intensity": 14, "raman_active": true, "kinetic_energy": "Ca 59%, Se 25%"}, {"frequency_cm-1": 148, "symmetry": "A1 (∥ c)", "relative_intensity": 1, "raman_active": true, "kinetic_energy": "Mn 52%, Se 32%"}, {"frequency_cm-1": 165, "symmetry": "A1 (∥ c)", "relative_intensity": 0, "raman_active": true, "kinetic_energy": "Se 49%, Ca 39%"}, {"frequency_cm-1": 175, "symmetry": "B2 (∥ b)", "relative_intensity": 21, "raman_active": true, "kinetic_energy": "Mn 44%, Se 44%"}, {"frequency_cm-1": 188, "symmetry": "B1 (∥ a)", "relative_intensity": 24, "raman_active": true, "kinetic_energy": "Mn 65%, Se 34%"}, {"frequency_cm-1": 190, "symmetry": "A2", "relative_intensity": null, "raman_active": true, "kinetic_energy": "Mn 59%, Se 40%"}, {"frequency_cm-1": 199, "symmetry": "B2 (∥ b)", "relative_intensity": 9, "raman_active": true, "kinetic_energy": "Ca 69%, Se 27%"}, {"frequency_cm-1": 205, "symmetry": "A1 (∥ c)", "relative_intensity": 47, "raman_active": true, "kinetic_energy": "Ca 75%, Se 21%"}, {"frequency_cm-1": 222, "symmetry": "A1 (∥ c)", "relative_intensity": 3, "raman_active": true, "kinetic_energy": "Mn 47%, Ca 42%"}, {"frequency_cm-1": 251, "symmetry": "B2 (∥ b)", "relative_intensity": 25, "raman_active": true, "kinetic_energy": "Ca 54%, Mn 33%"}, {"frequency_cm-1": 327, "symmetry": "A2", "relative_intensity": null, "raman_active": true, "kinetic_energy": "O 79%, Ca 20%"}, {"frequency_cm-1": 329, "symmetry": "B1 (∥ a)", "relative_intensity": 100, "raman_active": true, "kinetic_energy": "O 81%, Ca 18%"}, {"frequency_cm-1": 403, "symmetry": "A1 (∥ c)", "relative_intensity": 51, "raman_active": true, "kinetic_energy": "O 90%", "motion": "stretches Mn–O"}, {"frequency_cm-1": 447, "symmetry": "B2 (∥ b)", "relative_intensity": 46, "raman_active": true, "kinetic_energy": "O 71%, Mn 29%", "motion": "stretches Mn–O"}, {"frequency_cm-1": 515, "symmetry": "A1 (∥ c)", "relative_intensity": 78, "raman_active": true, "kinetic_energy": "O 83%, Mn 17%", "motion": "stretches Mn–O"}, {"frequency_cm-1": 528, "symmetry": "B2 (∥ b)", "relative_intensity": 58, "raman_active": true, "kinetic_energy": "O 94%", "motion": "stretches Mn–O"}]}, "ground_state": {"method": "r²SCAN", "program": "dft", "energy_above_hull_meV_per_atom": 0, "magnetic_order": "antiferromagnetic"}, "notes_on_the_results": {"notes": ["The Born charges, as means over directions and each element's atoms, are 2.50 for Ca, 1.87 for Mn, −2.31 for O and −2.06 for Se. A line's dipole needn't follow from the mean Born charges, since their principal values run from −2.85 to −1.96 for O.", "The remaining notes are on the crystal's structure and ground state.", "Without a U, the gap in r²SCAN of a compound with moments on an open d shell can be several times too narrow."]}, "run_times": {"this_property": ["r²SCAN finite-difference Γ-point phonons with their ground state (16 atoms, 48 k-points, spin-polarised): 6.5 min on 16 vCPUs (Intel Xeon).", "r²SCAN single point with Berry-phase polarisation, 25 runs (16 atoms, 80 k-points, spin-polarised): 18 to 61 s each on 16 vCPUs, summing to 17 min.", "HSE06 single point (16 atoms, 18 k-points, spin-polarised): 53 s on 16 vCPUs (Intel Xeon).", "HSE06 DFPT permittivity and Born charges with their ground state (16 atoms, 18 k-points, further k-points of its own for the field's response, spin-polarised): 21 min on 32 vCPUs (Intel Xeon).", "Together these used 18 vCPU-hours."]}}